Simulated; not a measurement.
{"formula": "TiNbPt6", "space_group": "P4/mmm", "property": "magnetocrystalline anisotropy and orbital moments", "method": {"name": "r²SCAN with spin–orbit coupling, in the projected form, by second variation, summed by tetrahedra", "program": "dft", "known_error": "On 20 ferromagnetic metals in our tests, given their measured structures and orders, it had the measured easy direction for 16 and the anisotropy constant within a factor of two for 10, but another order can reverse its sign. r²SCAN has no unique form for spins that can tilt. On 60 random magnets with small cells, in the DFT code but with smearing, older PAW data and coarser k-meshes, the spin–orbit part in its multicollinear form, which we trust less, differed from the projected form's by a median of 21%, and had the other sign for 6. In the projected form, second variation came within 10% of self-consistent runs for 56 of the 58 of those that had both."}, "notes": ["In the calculated order, spins are opposed in all of the Nb–Nb pairs at 3.95 Å and in all of the Ti–Ti pairs at 3.95 Å. The real crystal's pattern can be another.", "With so heavy an element, second variation can be a third off a self-consistent result.", "The anisotropy is for 0 K, and includes the dipolar energy. We haven't tested the orbital moments against measurements."], "caution": "The crystal's structure or ground state is in some doubt; see the notes after the results.", "values": {"anisotropy_constant_MJ_per_m3": -0.1, "anisotropy_energy_meV_per_magnetic_atom": -0.038, "easy_plane_at_right_angles_to": "c", "direction_is_clear_of_the_k_point_error": true, "orbital_moments_μB": {"spins along c": {"Ti": 0.017, "Nb": -0.011}, "spins along a": {"Ti": 0.008, "Nb": -0.003}}}, "structure": {"cell": {"a": 3.948, "c": 7.901}, "sites": [["Ti", "1a", 0, 0, 0], ["Nb", "1b", 0, 0, 0.5], ["Pt", "1c", 0.5, 0.5, 0], ["Pt", "1d", 0.5, 0.5, 0.5], ["Pt", "4i", 0, 0.5, 0.2483]], "relaxed_in": "r²SCAN", "starting_structure": "a calculated one from the Alexandria database"}, "ground_state": {"method": "r²SCAN", "program": "dft", "energy_above_hull_meV_per_atom": 80, "magnetic_order": "antiferromagnetic", "kind_of_order_is_decided_in_this_method": false}, "notes_on_the_results": {"notes": ["Spin–orbit coupling is added to the collinear state by second variation. In r²SCAN the spin moments within atomic spheres are Ti ±0.37, Nb ±0.32 μB. The magnetic atoms are taken to be those of Ti and Nb.", "The spins lie in the plane at right angles to c. Along c they cost 0.0384 meV per magnetic atom more, so K = −0.100 MJ/m³, to within about 0.047 from the k-points and how they are summed.", "In meV per magnetic atom, the energy along a less that along c is made of −0.075 from spin–orbit coupling in second variation with smearing, +0.036 from removing the smearing and +0.000 from the dipolar fields between the atoms (without a sample's shape). Half the change in each element's spin–orbit energy is Ti −0.012, Nb +0.021, Pt −0.061. That splits what two elements cause together equally between them, and would add up to the first part if second order were exact.", "Orbital moments are means over a site's atoms, projected on orthogonalised (Löwdin) atomic orbitals, in second variation, and positive where parallel to the atom's spin.", "The dipolar part is summed over the spin density of the run without spin–orbit coupling. It leaves out each atom's field on itself, taking an atom to be all the points that lie nearest to it.", "In its projected form, r²SCAN sees the spin density only along the direction that is being tested, so a tilt of the spins away from that direction has no exchange field.", "The finest k-mesh has 6,615 points. The directions' energies are summed on it by tetrahedra, which have no smearing but converge more slowly with the k-mesh. The density, the spin and orbital moments and the elements' shares have a Gaussian smearing of 0.1 eV. The PAW data and the cutoff, of 627 eV, are the defaults of the DFT code.", "The remaining notes are on the crystal's structure and ground state.", "The magnetic order is undecided, since the lowest states are too close to rank with confidence. DFT often gives a metal weak moments that the real one lacks, so this one's may not be real."]}, "run_times": {"this_property": ["r²SCAN single point (16 atoms, 245 k-points, spin-polarised): 48 s on 8 vCPUs (Intel Xeon).", "NumPy and SciPy, dipolar sum over the spin density: 10 s on 8 vCPUs (Intel Xeon).", "r²SCAN single point with force-theorem magnetic anisotropy, continued from the converged state, 2 runs (16 atoms, 245 k-points, spin-polarised): 5.9 min (1,960-point k-mesh for the non-self-consistent bands) and 20 min (6,615-point k-mesh for the non-self-consistent bands) on 8 vCPUs (Intel Xeon).", "Together these used 3.6 vCPU-hours."]}}